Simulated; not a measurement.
{"formula": "VNi2Cu", "space_group": "P4/mmm", "property": "relaxed structure and formation energy", "method": {"name": "r²SCAN", "program": "dft", "known_error": "On alloys and other crystals with few anions or none in our tests, it missed measured formation enthalpies by 0.05 eV per atom and volumes by 1.5% on average. Its competing phases and elements may have used any of our builds. Put on one zero, their energies agreed within 0.13 meV per atom in nine of ten, but about one magnetic run in fifty ended in another state."}, "notes": ["A learned potential took the relaxation's first steps, and DFT finished it. No distortion of lower symmetry was looked for, except any that an order of spins or orbitals brings, so the crystal may be unstable against one.", "The hull is built from a list of measured and predicted phases of these elements, in the same method. Most of those were relaxed by a learned potential and then loosely by DFT, which in a few left the potential's cell as it was.", "In our tests the cohesive energies of 22 transition metals missed by 0.4 eV per atom on average, and a compound carries its elements' errors in proportion.", "The states at the Fermi level are averaged over about 0.1 eV.", "The formation energy is relative to bcc V, ferromagnetic fcc Ni and fcc Cu.", "Our list of phases has no other structure of this formula, so none was compared."], "caution": "Some of these results are doubtful; see the notes after them.", "structure": {"cell": {"a": 2.538, "c": 6.993}, "sites": [["V", "1a", 0, 0, 0], ["Ni", "2h", 0.5, 0.5, 0.2515], ["Cu", "1b", 0, 0, 0.5]], "relaxed_in": "r²SCAN", "before_relaxation": {"source": "a calculated one from the Alexandria database", "space_group": "P4/mmm", "cell": {"a": 2.572, "c": 7.044}, "sites": [["V", "1a", 0, 0, 0], ["Ni", "2h", 0.5, 0.5, 0.2502], ["Cu", "1b", 0, 0, 0.5]]}}, "values": {"formation_energy_eV_per_atom": -0.079, "energy_above_hull_meV_per_atom": 90, "cohesive_energy_eV_per_atom": 4.55, "band_gap_eV": 0.0, "states_at_fermi_level_per_eV_per_atom": 0.93, "unenhanced_sommerfeld_coefficient_mJ_per_K2_per_mol_of_atoms": 2.18, "density_g_per_cm3": 8.55, "volume_Å3_per_atom": 11.26, "magnetic_order": "ferromagnetic", "kind_of_order_is_decided_in_this_method": false, "net_moment_μB_per_formula_unit": 0.19, "dimensions_of_bonding": 3, "is_polar": false, "nearest_neighbours_Å": {"Ni–Cu": 2.5, "V–Ni": 2.51}, "neighbours": {"V": "8 Ni at 2.51 Å and 4 V at 2.54 Å [cuboctahedron]", "Ni": "4 Cu at 2.50 Å, 4 V at 2.51 Å and 4 Ni at 2.54 Å [cuboctahedron]", "Cu": "8 Ni at 2.50 Å and 4 Cu at 2.54 Å [cuboctahedron]"}, "shortest_distances_of_other_pairs_Å": {"V–Cu": 3.5}, "lowest_mixture_of_other_formulas": [{"formula": "VNi2", "space_group": "Immm", "share_of_atoms": 0.75, "formation_energy_eV_per_atom": -0.226, "structure_is_from": "the Materials Project"}, {"formula": "Cu", "share_of_atoms": 0.25}], "energy_above_that_mixture_meV_per_atom": 90}, "notes_on_the_results": {"notes": ["The magnetic order is undecided, since the lowest states are too close to rank with confidence. DFT often gives a metal weak moments that the real one lacks, so this one's may not be real."]}, "run_times": {"relaxation_and_ground_state": ["The learned potential PET-OMat, first guess at the structure, which DFT may not use (4 atoms): 7 s on 4 vCPUs (AMD EPYC).", "r²SCAN single point, 10 runs: from 6 s (4 atoms, 968 k-points, light settings) to 25 s (8 atoms, 512 k-points, spin-polarised, light settings) on 4 vCPUs (AMD EPYC), summing to 2.0 min.", "r²SCAN single point (8 atoms, 486 k-points, spin-polarised, light settings): 16 s on 16 vCPUs (AMD EPYC).", "r²SCAN relaxation, 2 runs (4 atoms, 800 k-points, spin-polarised, 5 steps): 20 to 23 s each on 4 vCPUs (AMD EPYC).", "r²SCAN relaxation, 2 runs (4 atoms, 4,732 k-points): 13 s (6 steps) and 28 s (spin-polarised, 5 steps) on 16 vCPUs (AMD EPYC).", "r²SCAN single point with band energies (4 atoms, 4,732 k-points, bands at 413 k-points, spin-polarised): 16 s on 16 vCPUs (AMD EPYC).", "Together these used 31 vCPU-minutes."]}}